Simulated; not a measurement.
{"formula": "LaMgPd2Ge2", "space_group": "P-3m1", "property": "optical response and colour of a metal", "method": {"name": "r²SCAN", "program": "dft", "known_error": "In our tests on 21 metals, its reflectance near 633 nm missed the measured one by 4 percentage points in the median, but by 19 to 28 in copper, TiN and AuAl₂, and in an earlier test by 38 in VN."}, "notes": ["The spectrum is that of independent particles, without local fields or spin–orbit coupling. The free electrons' damping isn't calculated, but taken as 0.1 eV. The transitions between bands are smeared by 0.1 eV, and their lifetimes, which would smooth peaks and dips, are left out.", "A reflectance is a flat surface's at normal incidence, and the colour is that of its mirror reflection in daylight. They and ε are means over polarisations. The film is free-standing and has that mean ε, and the sunlight is AM1.5G. The sphere is far smaller than the wavelength, and a value for a range is a mean over photon energy. The dip is the lowest clear local minimum from 390 to 750 nm, and its place is only rough.", "r²SCAN misplaces the f levels of La, so the transitions from or to them are unreliable.", "The lowest plasmon is taken as the first energy at which ε₁ rises through zero with an ε₂ under 2, or under 5 if that zero is sharp. The strongest peak of energy loss can lie far higher. Over 8 eV ε₁ often grazes zero, so the plasmon can be many eV wide, and another zero could have counted. Its energy hasn't been tested against measurement."], "structure": {"cell": {"a": 4.353, "c": 7.126}, "sites": [["La", "1a", 0, 0, 0], ["Mg", "1b", 0, 0, 0.5], ["Pd", "2d", "1/3", "2/3", 0.3392], ["Ge", "2d", "1/3", "2/3", 0.7213]], "relaxed_in": "r²SCAN", "starting_structure": "a calculated one from the Alexandria database"}, "values": {"unscreened_plasma_energy_of_free_electrons_eV": 5.08, "least_unscreened_plasma_energy_over_polarisations_eV": 4.17, "polarisation_of_plasmon_and_onset": "across c", "lowest_plasmon_eV": 14.37, "interband_onset_eV": null, "reflectance_percent": {"450 nm": 37, "550 nm": 36, "633 nm": 41, "650 nm": 46}, "permittivity_at_633_nm": {"ε1": -1.2, "ε2": 6.8}, "dip_in_reflectance": {"wavelength_nm": 580, "reflectance_percent": 35}, "interband_ε2": {"0.5 eV": 54, "0.75 eV": 33, "1 eV": 17, "1.25 eV": 15, "1.5 eV": 14, "2 eV": 6.6, "3 eV": 8.6, "5 eV": 7.6}, "plasmonic_quality_−ε1/ε2_at_633_nm": 0.17, "colour_CIELAB": {"L*": 67, "a*": 0, "b*": 0, "C*": 0}, "sunlight_absorbed_by_an_opaque_piece_percent": 44, "daylight_through_a_10_nm_film_percent": 45, "width_of_hyperbolic_range_eV": 0.0, "absorption_of_a_small_sphere_in_water_um2_per_um3": {"400 to 700 nm": 24, "700 to 1350 nm": 7.9}, "mean_interband_ε2_from_800_to_2500_nm": 25}, "ground_state": {"method": "r²SCAN", "program": "dft", "energy_above_hull_meV_per_atom": 13, "magnetic_order": "none"}, "notes_on_the_results": {"notes": ["The free electrons' plasma energy is 5.08 eV (5.5 across c and 4.2 along c). The plasmon is given for light polarised across c, where the crystal conducts best. That polarisation's ε₁ first rises through zero at 2.05 eV, but with an ε₂ of 6.6 that is too damped to count as a plasmon. The lowest zero that is sharp, or has little loss, is the plasmon at 14.37 eV.", "Up to 8 eV, the mean ε₂ of the transitions between bands has local peaks of 54 at 0.5 eV and 9.7 at 4.4 eV. For light polarised across c, the ε₂ of the transitions between bands is already over 1 at 0.3 eV, the lowest energy that is looked at, so no onset is given. A clear window, in which it stays under 1 just above the plasmon, is looked for only where the plasmon lies under 5 eV.", "At 633 nm, depending on the polarisation, it reflects 42% across c and 39% along c, a contrast of 2 points by the unrounded values.", "Between 0.5 and 5 eV, a small sphere of it in water absorbs with its most prominent peak at 1.90 eV, where its cross-section for each volume is 30 μm² per μm³ and ε is −3.2 + 5.9i for the polarisation that absorbs most. By 5 eV that cross-section has risen further, to 60. The sphere's plasmon needs ε₁ near −3.5 and a small ε₂.", "From 4.45 eV to 5.51 eV, ε₁ is negative for one polarisation and positive for another, and that is the widest of several such stretches. But to count as hyperbolic it has to be larger in size than ε₂ in both, and no such range is 0.05 eV wide. Within that stretch it comes nearest at 4.99 eV, where ε is −1.0 + 7.3i across c and 1.2 + 8.4i along c."]}, "run_times": {"this_property": ["r²SCAN single point with independent-particle optics (6 atoms, 600 k-points, 101 bands, k·p interpolation between the k-points): 71 s on 4 vCPUs (AMD EPYC)."]}}